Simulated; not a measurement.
{"formula": "RaFe2Se3", "space_group": "Pm", "property": "orbital make-up of the electronic states", "method": {"name": "r²SCAN+rVV10, with Löwdin's projections of the states", "program": "our DFT code", "known_error": "In our tests on 61 crystals, our DFT code and VASP agreed within 0.05 eV on a centre and 1 point on a share nine times in ten, but another choice of orbitals often changes a share by 10 to 60% of itself, and typically moves a centre by 0.1 eV, or by 0.3 for an early metal's d and 0.7 for a metal's p."}, "notes": ["Our DFT code projects the states on free atoms' orbitals, made orthogonal by Löwdin's method, and our own script averages over energy, so counts and shares are approximate.", "A shell's centre is the mean energy of the middle 80% of its filled states, over all its element's atoms, and its marks are the means around their 10% and 90% points. Its count includes its share of the bonds, so a formally empty shell has one too.", "Energies are from the valence-band top, and states are counted down to −12 eV, or −17 for Se 4p. A shell may have gaps between its marks, so its centre is a mean and needn't be a level. Weight in a distant band can pull a mark far out, and the centre too.", "The shares of the highest filled and the lowest empty state are means over any states that are degenerate with them. Those within 0.3 eV can differ, since a flatter band nearby can outweigh that state.", "The rest of the states lies in shells that aren't named, such as most elements' outer s, or in no orbital, as between the atoms. Most metals' empty p shells aren't projected on, so their neighbours' counts and shares take in part of that weight.", "The empty d shell of Ra is projected on for the shares, and not for the counts.", "The d shell of Ra is wide enough to take in part of the neighbours' states, so its weight in the filled states can be too high.", "These states are calculated without spin–orbit coupling, which would split Se 4p.", "The remaining notes are on the crystal's structure and ground state.", "The crystal's structure is within 0.1 Å of space group Amm2.", "Nearly all the compounds of Ra from which the hull is built are copies of like elements' compounds, so a missing competing phase is likelier than usual.", "r²SCAN's large moments can open a gap in a chalcogenide or pnictide of Fe, Co or Ni that is really a metal, as FeSe is, though a real gap may also be over twice as wide.", "r²SCAN+rVV10 can choose the wrong magnetic order, or give one to a crystal that really has none."], "structure": {"cell": {"a": 7.597, "b": 5.484, "c": 7.608, "beta": 105.38}, "sites": [["Ra", "1a", 0, 0, 0], ["Ra", "1b", 0.366, 0.5, 0.633], ["Fe", "2c", 0.5401, 0.2351, 0.1758], ["Fe", "2c", 0.8215, 0.2349, 0.459], ["Se", "1a", 0.0925, 0, 0.4866], ["Se", "1a", 0.5158, 0, 0.9057], ["Se", "1a", 0.5408, 0, 0.4548], ["Se", "1b", 0.2794, 0.5, 0.144], ["Se", "1b", 0.8032, 0.5, 0.1967], ["Se", "1b", 0.8522, 0.5, 0.719]], "relaxed_in": "r²SCAN+rVV10", "starting_structure": "a calculated one, made by putting other elements into a structure from the Materials Project or the Crystallography Open Database, with its cell estimated from like compounds, by learned potentials and a fit to DFT's volumes"}, "values": {"filled_shells": {"Fe 3d": {"electrons_per_atom": 6.5, "centre_eV": -2.98, "lower_mark_eV": -4.8, "upper_mark_eV": -0.5}, "Se 4p": {"electrons_per_atom": 5.0, "centre_eV": -2.92, "lower_mark_eV": -5.1, "upper_mark_eV": -0.9}}, "shares_within_0.3_eV_of_the_valence_band_top_percent": {"Fe 3d": 65, "Se 4p": 28, "Ra 6d": 2, "the rest": 5}, "shares_within_0.3_eV_of_the_conduction_band_bottom_percent": {"Fe 3d": 74, "Se 4p": 16, "Ra 6d": 4, "the rest": 6}, "shares_of_the_highest_filled_state_percent": {"Se 4p": 52, "Fe 3d": 43, "Ra 6d": 1, "the rest": 4}, "shares_of_the_lowest_empty_state_percent": {"Fe 3d": 67, "Se 4p": 19, "Ra 6d": 5, "the rest": 8}}, "ground_state": {"method": "r²SCAN+rVV10", "program": "our DFT code", "energy_above_hull_meV_per_atom": 0, "magnetic_order": "antiferromagnetic"}, "notes_on_the_results": {"notes": ["The remaining notes are on the crystal's structure and ground state.", "The crystal's relaxation began in space group Cmcm with 12 atoms in the primitive cell, and didn't keep that symmetry."]}, "run_times": {"this_property": ["Our DFT code, r²SCAN+rVV10 single point with density of states, 2 runs (24 atoms, 4×4×4 k-mesh, 392-point k-mesh for the density of states, spin-polarised): 9.8 to 13 min each on 16 vCPUs (Intel Xeon).", "Of these, the runs added for the analysis of the shells (methods run: r²SCAN+rVV10) used 2.6 vCPU-hours.", "Of these, the runs added for the analysis of the band edges (methods run: r²SCAN+rVV10) used 3.5 vCPU-hours.", "A calculation may also rest on runs that weren't added for it."]}}